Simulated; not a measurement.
{"series": "Pd in the voids of amorphous W–N", "what_changes": "the share of N", "about": "These values are gathered from the members' own records, and the series may have further members that aren't given here. A pair of members is compared in the methods that have both. The methods disagree on it if two put it in opposite orders, each by more than any stated margin, and it's otherwise too close to tell if one is within that margin. Signs are counted likewise. A percentage is null where the mean size is within the margin. Agreement between methods doesn't show that they're right.", "quantities": [{"quantity": "the mean solution energy of an extra atom that was put into a void, against its element, in eV", "methods_and_checks": ["Plane-wave PAW DFT, on paths that a learned potential proposed, in cells of 100 to 120 atoms that learned potentials quenched. The other methods are single points on them, and PBEsol's and RPBE's are scaled to their own volumes. This missed its check. It rests on three loose measurements of Cu's activation energy, with a mark of 25% on average. The last probably includes the energy of solution, and our mean top over the element is 58% under it. We found no value that we could use for amorphous Ta–N, Ta–Si–N, Ti–Si–N, W–N or a carbide. In 32 scored cases in metallic glasses the same barrier was on average 53% off, and too low in all. So these single hops' barriers and rates shouldn't be taken for those of long-range diffusion. No solution energy was checked. Sites differ, so in nitrides and carbides a case's mean solution energy has a standard error of about 0.24 eV (34% of its typical size), and its mean barrier one of 0.23 eV (18%). In other hosts those are 0.16 eV (26%) and 0.18 eV (16%)."], "members": [{"member": "amorphous W₄N", "note": "In 1 of 6 places it took a host atom's site. Its record has doubts on 2 of 6 places.", "PBEsol": 0.44, "RPBE": 0.61}, {"member": "amorphous W₂N", "note": "Its record has doubts on 3 of 6 places.", "PBEsol": -0.33, "RPBE": 0.04}, {"member": "amorphous WN", "note": "Its record has doubts on 2 of 6 places.", "r²SCAN": 0.63, "PBEsol": 0.36, "RPBE": 0.83}]}, {"quantity": "the mean barrier of the lowest single hop that was found from where it came to rest, in eV", "methods_and_checks": ["Plane-wave PAW DFT, on paths that a learned potential proposed, in cells of 100 to 120 atoms that learned potentials quenched. The other methods are single points on them, and PBEsol's and RPBE's are scaled to their own volumes. This missed its check. It rests on three loose measurements of Cu's activation energy, with a mark of 25% on average. The last probably includes the energy of solution, and our mean top over the element is 58% under it. We found no value that we could use for amorphous Ta–N, Ta–Si–N, Ti–Si–N, W–N or a carbide. In 32 scored cases in metallic glasses the same barrier was on average 53% off, and too low in all. So these single hops' barriers and rates shouldn't be taken for those of long-range diffusion. No solution energy was checked. Sites differ, so in nitrides and carbides a case's mean solution energy has a standard error of about 0.24 eV (34% of its typical size), and its mean barrier one of 0.23 eV (18%). In other hosts those are 0.16 eV (26%) and 0.18 eV (16%)."], "members": [{"member": "amorphous W₄N", "note": "In 1 of 6 places it took a host atom's site. Its record has doubts on 2 of 6 places.", "r²SCAN": 2.07, "PBEsol": 2.03, "RPBE": 1.93}, {"member": "amorphous W₂N", "note": "Its record has doubts on 3 of 6 places.", "PBEsol": 1.91, "RPBE": 1.72}, {"member": "amorphous WN", "note": "Its record has doubts on 2 of 6 places.", "PBEsol": 1.43, "RPBE": 1.35}]}, {"quantity": "the mean energy at that hop's top, against the guest's element, in eV", "methods_and_checks": ["Plane-wave PAW DFT, on paths that a learned potential proposed, in cells of 100 to 120 atoms that learned potentials quenched. The other methods are single points on them, and PBEsol's and RPBE's are scaled to their own volumes. This missed its check. It rests on three loose measurements of Cu's activation energy, with a mark of 25% on average. The last probably includes the energy of solution, and our mean top over the element is 58% under it. We found no value that we could use for amorphous Ta–N, Ta–Si–N, Ti–Si–N, W–N or a carbide. In 32 scored cases in metallic glasses the same barrier was on average 53% off, and too low in all. So these single hops' barriers and rates shouldn't be taken for those of long-range diffusion. No solution energy was checked. Sites differ, so in nitrides and carbides a case's mean solution energy has a standard error of about 0.24 eV (34% of its typical size), and its mean barrier one of 0.23 eV (18%). In other hosts those are 0.16 eV (26%) and 0.18 eV (16%)."], "members": [{"member": "amorphous W₄N", "note": "In 1 of 6 places it took a host atom's site. Its record has doubts on 2 of 6 places.", "r²SCAN": 2.72, "PBEsol": 2.47, "RPBE": 2.54}, {"member": "amorphous W₂N", "note": "Its record has doubts on 3 of 6 places.", "r²SCAN": 1.82, "PBEsol": 1.58, "RPBE": 1.77}, {"member": "amorphous WN", "note": "Its record has doubts on 2 of 6 places.", "r²SCAN": 2.15, "PBEsol": 1.78, "RPBE": 2.18}], "agreement": {"margin": 0.05, "all methods": {"on_each_member's_sign": {"agree": 3, "disagree": 0}, "on_each_pair's_order": {"agree": 3, "disagree": 0}}, "PBEsol against r²SCAN": {"on_each_member's_sign": {"agree": 3, "disagree": 0}, "on_each_pair's_order": {"agree": 3, "disagree": 0}, "mean_difference": -0.287, "mean_absolute_difference_as_percent_of_the_mean_size": 12.9, "mean_absolute_difference_in_changes_between_members_as_percent_of_their_mean_size": 14.4}, "RPBE against r²SCAN": {"on_each_member's_sign": {"agree": 3, "disagree": 0}, "on_each_pair's_order": {"agree": 3, "disagree": 0}, "mean_difference": -0.0667, "mean_absolute_difference_as_percent_of_the_mean_size": 3.9, "mean_absolute_difference_in_changes_between_members_as_percent_of_their_mean_size": 23.3}}}]}